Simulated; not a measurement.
{"formula": "MgHfRh2", "space_group": "P4/mmm", "property": "electric field gradients and quadrupole couplings", "method": {"name": "r²SCAN", "program": "dft", "known_error": "In our tests on 74 crystals, 83 quadrupole couplings of various elements lay typically 10% from the measured ones, and within 25% four times in five, though small ones can be far off."}, "notes": ["The gradients are for atoms at rest. Vzz is the tensor's principal value of largest size. A coupling is the size of eQVzz/h, for the isotope's tabulated quadrupole moment Q (Stone, IAEA, INDC(NDS)-0833, 2021).", "Spin–orbit coupling is left out, which can move the gradients at and beside Hf. In our tests it moved some heavy elements' by next to nothing, and Bi's in Bi₂Se₃ by over half."], "caution": "Some of these results are doubtful; see the notes after them.", "structure": {"cell": {"a": 3.209, "c": 6.232}, "sites": [["Mg", "1a", 0, 0, 0], ["Hf", "1b", 0, 0, 0.5], ["Rh", "2h", 0.5, 0.5, 0.2527]], "relaxed_in": "r²SCAN", "starting_structure": "a calculated one from the Open Quantum Materials Database"}, "values": {"sites": {"Mg": {"Vzz_1e21_V_per_m2": 0.02}, "Hf": {"Vzz_1e21_V_per_m2": 6.34, "asymmetry": 0.0, "isotope": "177Hf", "quadrupole_coupling_size_MHz": 517, "highest_NQR_line_MHz": 111}, "Rh": {"Vzz_1e21_V_per_m2": -5.24, "asymmetry": 0.0}}}, "ground_state": {"method": "r²SCAN", "program": "dft", "energy_above_hull_meV_per_atom": 15, "magnetic_order": "none"}, "notes_on_the_results": {"notes": ["At Mg, a coarser mesh of k-points changes the gradient by 28%.", "At Hf and Rh, a coarser mesh of k-points may change the gradient by up to a quarter, or by 0.04 × 10²¹ V/m² where it is small.", "At Mg the asymmetry comes out as 0.00, with Vzz along c, and 25Mg's coupling and highest NQR line as 0.112 and 0.034 MHz. Only Vzz is given as a value, and it shows only that the gradient is near zero, since in a metal so small a one may be mostly the k-mesh's noise.", "The remaining notes are on the crystal's structure and ground state.", "The crystal lies 15 meV per atom above another structure of this formula, one from the Materials Project in space group Fm-3m."]}, "run_times": {"this_property": ["r²SCAN single point with electric field gradients (4 atoms, 15,552 k-points): 19 s on 16 vCPUs (AMD EPYC).", "r²SCAN single point with electric field gradients (4 atoms, 5,832 k-points): 26 s on 4 vCPUs (AMD EPYC).", "Together these used 6.8 vCPU-minutes."]}}